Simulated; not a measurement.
{"formula": "La7Sb", "space_group": "Fm-3m", "property": "orbital make-up of the electronic states", "method": {"name": "r²SCAN, with Löwdin's projections of the states", "program": "our DFT code", "known_error": "In our tests on 61 crystals, our DFT code and VASP agreed within 0.05 eV on a centre and 1 point on a share nine times in ten, but another choice of orbitals often changes a share by 10 to 60% of itself, and typically moves a centre by 0.1 eV, or by 0.3 for an early metal's d and 0.7 for a metal's p."}, "notes": ["Our DFT code projects the states on free atoms' orbitals, made orthogonal by Löwdin's method, and our own script averages over energy, so counts and shares are approximate.", "A shell's centre is the mean energy of the middle 80% of its filled states, over all its element's atoms, and its marks are the means around their 10% and 90% points. Its count includes its share of the bonds, so a formally empty shell has one too.", "Energies are from the Fermi level, and states are counted down to −12 eV, or −17 for La 5d, Sb 5s and Sb 5p. A shell may have gaps between its marks, so its centre is a mean and needn't be a level. Weight in a distant band can pull a mark far out, and the centre too.", "Densities of states are of both spins, and are converged to about 5%, except beside narrow peaks and in dips. Those at the Fermi level are averaged over about 0.1 eV, so beside a steep edge they take in its tail.", "The rest of the states lies in shells that aren't named, such as most elements' outer s, or in no orbital, as between the atoms. Most metals' empty p shells aren't projected on, so their neighbours' counts and shares take in part of that weight.", "The d shell of La is wide enough to take in part of the neighbours' states, so its weight in the filled states and at the Fermi level can be too high.", "The f shell of La is empty in the free atom, so its count is mixed in from other states, and its weight in the filled states and at the Fermi level depends much on the projection.", "These states are calculated without spin–orbit coupling, which would split Sb 5p."], "values": {"filled_shells": {"La 5d": {"electrons_per_atom": 2.3, "centre_eV": -1.02, "lower_mark_eV": -2.8, "upper_mark_eV": -0.2}, "La 4f": {"electrons_per_atom": 0.1, "centre_eV": -0.69, "lower_mark_eV": -1.9, "upper_mark_eV": -0.1}, "Sb 5s": {"electrons_per_atom": 1.5, "centre_eV": -9.15, "lower_mark_eV": -9.3, "upper_mark_eV": -9.1}, "Sb 5p": {"electrons_per_atom": 3.6, "centre_eV": -2.55, "lower_mark_eV": -3.2, "upper_mark_eV": -1.4}}, "states_at_the_fermi_level_per_eV_per_atom": 0.97, "mean_states_per_eV_per_atom_in_ranges_from_the_fermi_level": {"−1.5 to 0 eV": 1.29, "−0.3 to 0 eV": 1.25, "0 to 0.3 eV": 1.23, "0 to 1.5 eV": 1.36}, "shares_at_the_fermi_level_percent": {"La 5d": 80, "La 4f": 9, "Sb 5p": 2, "the rest": 9}, "states_at_the_fermi_level_per_eV_per_atom_of_its_element": {"La 5d": 0.89, "La 4f": 0.098, "Sb 5s": 0.005, "Sb 5p": 0.18}}, "structure": {"cell": {"a": 10.218}, "sites": [["La", "4a", 0, 0, 0], ["La", "24d", 0, 0.25, 0.25], ["Sb", "4b", 0.5, 0.5, 0.5]], "relaxed_in": "r²SCAN", "starting_structure": "a calculated one from the Alexandria database"}, "ground_state": {"method": "r²SCAN", "program": "our DFT code", "energy_above_hull_meV_per_atom": 83, "magnetic_order": "none"}, "notes_on_the_results": {"notes": ["Within 1.5 eV of the Fermi level the density of states, per eV and atom and averaged over about 0.1 eV, is highest (1.66) at +0.75 eV. Within 1.5 eV of the Fermi level it is lowest (0.88) at +0.05 eV."]}, "run_times": {"this_property": ["Our DFT code, r²SCAN single point with density of states (8 atoms, 6×6×6 k-mesh, 11×11×11 k-mesh for the density of states): 33 s on 4 vCPUs (AMD EPYC)."]}}